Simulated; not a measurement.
{"formula": "CaLa4As5", "space_group": "Immm", "property": "electric field gradients and quadrupole couplings", "method": {"name": "r²SCAN+rVV10", "program": "dft", "known_error": "In our tests on 74 crystals, 83 quadrupole couplings of various elements lay typically 10% from the measured ones, and within 25% four times in five, though small ones can be far off."}, "notes": ["The gradients are for atoms at rest. Vzz is the tensor's principal value of largest size. A coupling is the size of eQVzz/h, for the isotope's tabulated quadrupole moment Q (Stone, IAEA, INDC(NDS)-0833, 2021). A site's number counts its element's sites in the structure's order."], "caution": "Some of these results are doubtful; see the notes after them.", "structure": {"cell": {"a": 4.357, "b": 6.136, "c": 21.702}, "sites": [["Ca", "2a", 0, 0, 0], ["La", "4i", 0, 0, 0.1983], ["La", "4i", 0, 0, 0.4022], ["As", "2d", 0.5, 0, 0.5], ["As", "4j", 0.5, 0, 0.1009], ["As", "4j", 0.5, 0, 0.3006]], "relaxed_in": "r²SCAN+rVV10", "starting_structure": "a calculated one from the Alexandria database"}, "values": {"sites": {"Ca": {"Vzz_1e21_V_per_m2": -0.29, "asymmetry": 0.86, "isotope": "43Ca", "quadrupole_coupling_size_MHz": 0.287, "highest_NQR_line_MHz": 0.057}, "La1": {"Vzz_1e21_V_per_m2": 0.55, "asymmetry": 0.39, "isotope": "139La", "quadrupole_coupling_size_MHz": 2.72, "highest_NQR_line_MHz": 0.573}, "La2": {"Vzz_1e21_V_per_m2": 0.87, "asymmetry": 0.9, "isotope": "139La", "quadrupole_coupling_size_MHz": 4.34, "highest_NQR_line_MHz": 0.848}, "As1": {"Vzz_1e21_V_per_m2": 2.02, "asymmetry": 0.32, "Vzz_axis": "along b (towards a neighbouring Ca)", "isotope": "75As", "quadrupole_coupling_size_MHz": 15.2, "highest_NQR_line_MHz": 7.71}, "As2": {"Vzz_1e21_V_per_m2": 0.79, "asymmetry": 0.62, "Vzz_axis": "along b (towards a neighbouring La)", "isotope": "75As", "quadrupole_coupling_size_MHz": 5.93, "highest_NQR_line_MHz": 3.15}, "As3": {"Vzz_1e21_V_per_m2": -1.53, "asymmetry": 0.52, "Vzz_axis": "along b (towards a neighbouring La)", "isotope": "75As", "quadrupole_coupling_size_MHz": 11.5, "highest_NQR_line_MHz": 6.02}}}, "ground_state": {"method": "r²SCAN+rVV10", "program": "dft", "energy_above_hull_meV_per_atom": 66, "magnetic_order": "none"}, "notes_on_the_results": {"notes": ["By Löwdin's projections, As1's p orbital along the axis of Vzz holds 1.38 electrons, and the two across it 1.31 each on average; As2's p orbital along the axis of Vzz holds 1.29 electrons, and the two across it 1.34 each on average; As3's p orbital along the axis of Vzz holds 1.32 electrons, and the two across it 1.31 each on average. These counts move charge from anions to cations, so they compare only between sites with like neighbours, and to about 0.03 electron. In our tests an imbalance of under 0.2 electron followed the gradient poorly.", "At Ca, La1 and La2, a coarser mesh of k-points may change the gradient by up to a quarter, or by 0.04 × 10²¹ V/m² where it is small.", "Where the asymmetry is near 1, Vzz's sign and axis say little."]}, "run_times": {"this_property": ["r²SCAN+rVV10 single point with electric field gradients, 2 runs (10 atoms): 23 s (675 k-points) and 29 s (1,620 k-points) on 16 vCPUs (AMD EPYC).", "r²SCAN+rVV10 single point (10 atoms, 336 k-points): 17 s on 16 vCPUs (AMD EPYC).", "Together these used 18 vCPU-minutes."]}}